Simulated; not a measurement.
{"formula": "MgNi5Zn4", "space_group": "P4/mmm", "property": "plasma frequency and Fermi velocity", "method": {"name": "r²SCAN", "program": "The DFT code and BoltzTraP2 26.3.1", "known_error": "In our tests on 28 metals, its plasma frequencies missed the measured ones by 13% in the median and were mostly too high, most of all in the magnets Fe and FeSn, at 1.7 and 2.6 times the measured."}, "notes": ["BoltzTraP2 interpolated the bands from 429 irreducible k-points. The sums over the Fermi surface are at 300 K, without spin–orbit coupling. The plasma frequency is Drude's, unscreened. All electrons are taken to have one mean free path λ, which isn't calculated. Correlations that make electrons heavier are left out."], "values": {"plasma_frequency_eV": 5.61, "rms_fermi_velocity_1e5_m_per_s": 7.05, "resistivity_times_mean_free_path_1e-16_ohm_m2": 11.7, "lowest_plasma_frequency_eV": 5.43, "highest_plasma_frequency_eV": 5.96, "resistivity_times_mean_free_path_along_best_axis_1e-16_ohm_m2": 10.1, "resistivity_times_mean_free_path_along_worst_axis_1e-16_ohm_m2": 12.7}, "structure": {"cell": {"a": 2.759, "c": 15.721}, "sites": [["Mg", "1a", 0, 0, 0], ["Ni", "1d", 0.5, 0.5, 0.5], ["Ni", "2h", 0.5, 0.5, 0.1136], ["Ni", "2h", 0.5, 0.5, 0.306], ["Zn", "2g", 0, 0, 0.2083], ["Zn", "2g", 0, 0, 0.4029]], "relaxed_in": "r²SCAN", "starting_structure": "a calculated one from the Alexandria database"}, "ground_state": {"method": "r²SCAN", "program": "dft", "energy_above_hull_meV_per_atom": 24, "magnetic_order": "none"}, "notes_on_the_results": {"notes": ["The plasma frequency is 5.43 eV in the ab plane and 5.96 along c, with a root mean square of 5.61. On their own k-mesh, these sums have 0.29 states per eV and atom at the Fermi level.", "The resistivity times λ is 12.7 × 10⁻¹⁶ Ω m² in the ab plane and 10.1 along c, with a harmonic mean of 11.7."]}, "run_times": {"this_property": ["r²SCAN single point with band energies (10 atoms, 392 k-points, bands at 77 k-points): 18 s on 4 vCPUs (AMD EPYC).", "r²SCAN single point with band energies, 4 runs (10 atoms, 392 k-points): from 10 s (bands at 180 k-points) to 19 s (bands at 320 k-points) on 16 vCPUs (AMD EPYC), summing to 58 s.", "BoltzTraP2, band interpolation and Boltzmann transport, 3 runs (10 atoms, 15 bands): from 18 s (180 irreducible k-points) to 25 s (429 irreducible k-points) on 4 vCPUs (AMD EPYC), summing to 64 s.", "Together these used 21 vCPU-minutes."]}}